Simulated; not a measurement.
{"formula": "Al1.75As0.25O3", "space_group": "R-3c", "property": "random alloy", "of": {"alloy": "(Al1-xAsx)2O3", "x": 0.125}, "method": {"name": "r²SCAN on a special quasirandom cell of 120 atoms, at 0 K and without the entropy of mixing; the gap is HSE06's without spin–orbit coupling, self-consistent on one k-point, plus what a dense mesh adds in the end members, and with degenerate band edges averaged", "program": "The DFT code, and icet 4.0 for the arrangement", "known_error": "In our tests on crystals other than halides to which it gave 4 to 6 eV, HSE06 missed 14 measured band gaps by 0.4 eV on average, nearly always too narrow, and 28 edges of absorption by as much, either way."}, "notes": ["The distances are means over each shared site's 6 nearest atoms.", "The formation energy is relative to fcc Al, black As (not its usual form) and O₂ molecules."], "values": {"band_gap_eV": 4.13, "band_gap_with_spin_orbit_eV": 4.12, "gap_type": null, "bowing_at_this_x_eV": null, "end_members_gaps_in_this_structure_eV": {"Al2O3": 8.1}, "mixing_energy_meV_per_atom": 123.7, "interaction_parameter_eV_per_shared_site": 2.828, "formation_energy_eV_per_atom": -2.92, "density_g_per_cm3": 4.2, "volume_Å3_per_atom": 9.01, "volume_above_vegards_law_percent": -6.5, "mean_nearest_neighbour_distances_Å": {"Al–O": 1.93, "As–O": 2.14}}, "structure": {"cell": {"a": 4.834, "c": 13.35}, "sites": [[{"Al": 0.875, "As": 0.125}, "12c", 0, 0, 0.1466], ["O", "18e", 0.3083, 0, 0.25]], "relaxed_in": "r²SCAN", "starting_structure": "one between the relaxed Al2O3 and As2O3, both begun in the structure of Al2O3, which is a measured one from the Crystallography Open Database"}, "ground_state": {"method": "r²SCAN", "program": "dft", "energy_above_hull_meV_per_atom": 136}, "notes_on_the_results": {"notes": ["The valence top has only 8% of its weight at Γ and the conduction bottom has only 15% of its weight at Γ. So the gap is neither direct nor indirect, and may be that of an impurity level within Al2O3's gap.", "The bowing has no value, since the end members' structures differ too much. Taken as they stand, the gaps would give 31.70 eV.", "In the form that it relaxes to, As2O3 has a gap of 4.10 eV.", "As2O3 keeps this space group, but differs much from Al2O3 in its atoms' places or its cell's shape, and the mixing energy and Vegard's law are taken from that form.", "By a learned potential, As2O3 would distort in this structure and gain 50 meV per atom. Its energy and volume leave that out, while the alloy's cell was free to distort, so the mixing energy may be too low, and the departure from Vegard's law may be the distortion's.", "Among measured and predicted phases the hull is of Al2O3 (R-3c) and Al4As2O9 (Pbam), and lies 12 meV per atom below those end members.", "The structure is the supercell's average, in Al2O3's symmetry, and the atoms lie up to 0.55 Å from its sites. A learned potential took the relaxation's first steps, and DFT finished it."]}, "run_times": {"this_property": ["r²SCAN single point, 3 runs (10 atoms): from 3 s (100 k-points, spin-polarised) to 6 s (448 k-points) on 4 vCPUs, summing to 14 s.", "r²SCAN relaxation (10 atoms, 100 k-points, 5 steps): 5 s on 4 vCPUs (Intel Xeon 6975P-C).", "r²SCAN single point with band energies, 2 runs (10 atoms, 100 k-points): 2 s (bands at 3 k-points) and 6 s (bands at 101 k-points) on 4 vCPUs (Intel Xeon 6975P-C).", "The learned potential PET-MAD, first guess at the structure, which DFT may not use (10 atoms): 22 s on 4 vCPUs (AMD EPYC).", "r²SCAN single point, 3 runs (10 atoms): from 7 s (5×5×5 k-mesh, spin-polarised) to 9 s (96 k-points) on 4 vCPUs (AMD EPYC), summing to 24 s.", "r²SCAN relaxation, 5 runs (10 atoms): from 5 s (32 k-points, 2 steps) to 37 s (6×6×6 k-mesh, 25 steps) on 4 vCPUs (AMD EPYC), summing to 69 s.", "r²SCAN relaxation, 3 runs: from 5 s (10 atoms, 256 k-points, 2 steps) to 48 s (120 atoms, 2×2×2 k-mesh, 8 steps) on 16 vCPUs (AMD EPYC), summing to 59 s.", "r²SCAN single point with band energies, 4 runs (10 atoms): from 5 s (50 k-points, bands at 3 k-points) to 11 s (50 k-points, bands at 56 k-points) on 4 vCPUs (AMD EPYC), summing to 27 s.", "r²SCAN single point with band energies (120 atoms, 1 k-point, bands at 1 k-point): 9 s on 16 vCPUs (AMD EPYC).", "The learned potential PET-MAD, relaxations of the shaken end members, with the choice of their supercell (120 atoms): 7.0 min on 4 vCPUs (AMD EPYC).", "HSE06 single point with band energies, 4 runs (10 atoms, bands at 2 k-points): from 9 s (4×4×4 k-mesh) to 24 s (12 k-points) on 16 vCPUs (AMD EPYC), summing to 54 s.", "icet and the learned potential PET-MAD, search for a special quasirandom structure, and its relaxation to start DFT from (120 atoms): 3.7 min on 4 vCPUs (AMD EPYC).", "r²SCAN+SOC single point with band energies, 2 runs (10 atoms, 12 k-points, bands at 2 k-points): 7 to 10 s each on 4 vCPUs (AMD EPYC).", "r²SCAN+SOC single point with band energies (120 atoms, 1 k-point, bands at 1 k-point): 33 s on 16 vCPUs (AMD EPYC).", "HSE06 single point with unfolded bands (120 atoms, 1 k-point, bands at 1 k-point): 3.7 min on 16 vCPUs (AMD EPYC).", "Together these used 2.6 vCPU-hours.", "Its runs, timed or not, include those on its pure end members."]}}